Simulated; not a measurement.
{"formula": "BeTe", "space_group": "P6_3mc", "property": "Raman spectrum", "method": {"name": "harmonic modes at Γ, from force constants, Born charges and Raman tensors by perturbation theory in r²SCAN, with Placzek's formula for a powder's areas at 532 nm and 300 K, off resonance", "program": "The DFT code, with our own scripts for the modes, their symmetries and their areas", "known_error": "In our tests on 40 insulators, half of 110 measured Raman lines were met within 1.4%, and nine in ten within 7%; the line of largest area was the one that is measured strongest in 8 of 10 crystals (whose spectra we took from memory), and no efficiency was set against a measured one."}, "notes": ["Strongest means of largest area. Widths aren't calculated, and a narrow line may stand taller.", "Only a few kinds of bond are examined in naming a mode's motion, so it may also stretch others.", "Polar modes are given at their transverse frequencies, with only the Raman area that is scattered within about 15 cm⁻¹ of those. Their longitudinal and oblique waves scatter at other frequencies, and are left out of the lines, the total and the shares.", "Stability away from Γ wasn't calculated.", "The values leave out spin–orbit coupling.", "The remaining notes are on the crystal's structure and ground state.", "The gap in r²SCAN is typically 20 to 30% too narrow, by our tests.", "With spin–orbit coupling a gap in r²SCAN is usually too narrow, so it needn't be nearer the real one than the gap without."], "caution": "Some of these results are doubtful; see the notes after them.", "values": {"lines_allowed_by_symmetry": 4, "strongest_line_cm-1": 453, "strongest_line_percent_of_area": 37, "strongest_line_efficiency_1e-9_per_cm_per_sr": 220, "total_efficiency_1e-9_per_cm_per_sr": 580, "lines": [{"frequency_cm-1": 70, "symmetry": "E2", "area_percent_of_strongest": 28, "kinetic_energy_and_motion": "Te 95%"}, {"frequency_cm-1": 435, "symmetry": "E2", "area_percent_of_strongest": 96, "kinetic_energy_and_motion": "Be 95%; stretches Be–Te"}, {"frequency_cm-1": 453, "symmetry": "A1", "area_percent_of_strongest": 100, "kinetic_energy_and_motion": "Be 93%; stretches Be–Te"}, {"frequency_cm-1": 457, "symmetry": "E1", "area_percent_of_strongest": 44, "kinetic_energy_and_motion": "Be 93%; stretches Be–Te"}], "optical_modes_by_where_symmetry_allows_them": {"Raman": "2E2", "Raman and infrared": "A1 + E1", "neither Raman nor infrared": "2B1"}, "mean_electronic_permittivity": 6.83}, "measured": ["Measured on BeTe (F-43m): electronic permittivity 6.9.", "Measured on BeTe (zinc blende, F-43m): electronic permittivity 7 (298 K, infrared reflection)."], "structure": {"cell": {"a": 3.987, "c": 6.582}, "sites": [["Be", "2b", "1/3", "2/3", 0], ["Te", "2b", "1/3", "2/3", 0.3736]], "relaxed_in": "r²SCAN", "starting_structure": "a calculated one from the Materials Project"}, "ground_state": {"method": "r²SCAN", "program": "dft", "energy_above_hull_meV_per_atom": 6, "magnetic_order": "none"}, "notes_on_the_results": {"notes": ["The line at 435 cm⁻¹ is 96% as strong as the strongest, so a small error could make them change places.", "In the vibration at 453 cm⁻¹, with the largest move of an atom taken as 0.1 Å, the first-order changes of length include −0.04 to +0.11 Å for Be–Te (2.45 to 2.46 Å long).", "The remaining notes are on the crystal's structure and ground state.", "The crystal lies 6 meV per atom above another structure of this formula, one from the Materials Project in space group F-43m."]}, "run_times": {"this_property": ["r²SCAN DFPT Γ-point phonons, permittivity and Born charges with their ground state (4 atoms, 144 k-points, 600-point k-mesh for the density and further k-points of its own for the field's response): 31 s on 4 vCPUs (AMD EPYC).", "r²SCAN DFPT Raman tensors and χ⁽²⁾ with their ground state (4 atoms, 48 k-points, 847-point k-mesh for the density and further k-points of its own for the field's response): 43 s on 16 vCPUs (AMD EPYC).", "Together these used 14 vCPU-minutes."]}}